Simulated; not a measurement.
{"formula": "Ti2Fe2Cu2GaAl", "space_group": "P-4m2", "property": "relaxed structure and formation energy", "method": {"name": "r²SCAN", "program": "dft", "known_error": "On magnetic metals in our tests, it missed measured formation enthalpies by 0.08 eV per atom and volumes by 2% on average. Its competing phases and elements may have used any of our builds. Put on one zero, their energies agreed within 0.13 meV per atom in nine of ten, but about one magnetic run in fifty ended in another state."}, "notes": ["A learned potential took the relaxation's first steps, and DFT finished it. No distortion of lower symmetry was looked for, except any that an order of spins or orbitals brings, so the crystal may be unstable against one.", "The hull is built from a list of measured and predicted phases of these elements, in the same method. Most of those were relaxed by a learned potential and then loosely by DFT, which in a few left the potential's cell as it was.", "In our tests the cohesive energies of 22 transition metals missed by 0.4 eV per atom on average, and a compound carries its elements' errors in proportion.", "The states at the Fermi level are averaged over about 0.1 eV.", "A label such as Ti1 counts that element's sites, in the structure's order.", "Our list of phases has no other structure of this formula, so none was compared.", "r²SCAN puts the magnetic metals Cr, Fe and Co too low in energy beside many of their compounds, so one that has been made can seem unstable, most of all where that element is among its competing phases. In our tests, the formation energies of CoSb, Co₂P, Zr₂Co, HfCo₂, FeGe, FeSi and Cr₃Si lay about 0.1 to 0.2 eV per atom above measured ones, but those of Pt's alloys with Cr or Fe (CrPt₃, FePt, FePt₃ and Fe₃Pt) lay about as far below.", "r²SCAN can give a metal moments that are too large, or that the real one lacks, and can choose the wrong order."], "values": {"formation_energy_eV_per_atom": -0.259, "energy_above_hull_meV_per_atom": 60, "cohesive_energy_eV_per_atom": 4.37, "band_gap_eV": 0.0, "states_at_fermi_level_per_eV_per_atom": 0.59, "unenhanced_sommerfeld_coefficient_mJ_per_K2_per_mol_of_atoms": 1.4, "density_g_per_cm3": 6.81, "volume_Å3_per_atom": 13.14, "magnetic_order": "antiferromagnetic", "kind_of_order_is_decided_in_this_method": true, "net_moment_μB_per_formula_unit": 0.0, "dimensions_of_bonding": 3, "is_polar": false, "nearest_neighbours_Å": {"Cu–Al": 2.57, "Ti–Cu": 2.57, "Ti–Fe": 2.57, "Fe–Ga": 2.58}, "neighbours": {"Ti1": "4 Fe at 2.58 Å, 4 Cu at 2.58 Å, 2 Al at 2.97 Å and 4 Ga at 2.97 Å", "Ti2": "4 Cu at 2.57 Å, 4 Fe at 2.57 Å, 2 Ga at 2.97 Å and 4 Al at 2.97 Å", "Fe": "4 Ti (2 at 2.57 and 2 at 2.58 Å), 2 Al at 2.57 Å, 2 Ga at 2.58 Å and 6 Cu (1 at 2.96, 4 at 2.97 and 1 at 2.98 Å)", "Cu": "4 Ti (2 at 2.57 and 2 at 2.58 Å), 2 Al at 2.57 Å, 2 Ga at 2.58 Å and 6 Fe (1 at 2.96, 4 at 2.97 and 1 at 2.98 Å)", "Ga": "4 Fe at 2.58 Å, 4 Cu at 2.58 Å and 6 Ti at 2.97 Å", "Al": "4 Cu at 2.57 Å, 4 Fe at 2.57 Å and 6 Ti at 2.97 Å"}, "lowest_mixture_of_other_formulas": [{"formula": "Ti2Fe3Ga", "space_group": "P6_3/mmc", "share_of_atoms": 0.397, "formation_energy_eV_per_atom": -0.316, "structure_is_by_analogy": true}, {"formula": "Cu2TiAl", "space_group": "Fm-3m", "share_of_atoms": 0.353, "formation_energy_eV_per_atom": -0.337, "structure_is_from": "the Materials Project"}, {"formula": "TiCuGa2", "space_group": "P4/mmm", "share_of_atoms": 0.118, "formation_energy_eV_per_atom": -0.4, "structure_is_from": "OQMD"}, {"formula": "Fe3Al", "space_group": "R-3m", "share_of_atoms": 0.069, "formation_energy_eV_per_atom": -0.188, "structure_is_from": "our own calculations"}, {"formula": "Cu9Al4", "space_group": "P-43m", "share_of_atoms": 0.064, "formation_energy_eV_per_atom": -0.23, "structure_is_from": "the Materials Project"}], "energy_above_that_mixture_meV_per_atom": 60}, "structure": {"cell": {"a": 4.206, "c": 5.943}, "sites": [["Ti", "1a", 0, 0, 0], ["Ti", "1c", 0.5, 0.5, 0.5], ["Fe", "2g", 0, 0.5, 0.2502], ["Cu", "2g", 0, 0.5, 0.7484], ["Ga", "1b", 0.5, 0.5, 0], ["Al", "1d", 0, 0, 0.5]], "relaxed_in": "r²SCAN", "before_relaxation": {"source": "a calculated one from the Open Quantum Materials Database", "space_group": "P-4m2", "cell": {"a": 4.2, "c": 5.941}, "sites": [["Ti", "1a", 0, 0, 0], ["Ti", "1c", 0.5, 0.5, 0.5], ["Fe", "2g", 0, 0.5, 0.2509], ["Cu", "2g", 0, 0.5, 0.7494], ["Ga", "1b", 0.5, 0.5, 0], ["Al", "1d", 0, 0, 0.5]]}}, "notes_on_the_results": {"notes": ["The formation energy is relative to ω-Ti (lower in r²SCAN than its usual form), ferromagnetic bcc Fe, fcc Cu, α-Ga and fcc Al."]}, "run_times": {"relaxation_and_ground_state": ["The learned potential PET-OMat, first guess at the structure, which DFT may not use (8 atoms): 12 s on 4 vCPUs (AMD EPYC).", "r²SCAN single point, 4 runs (8 atoms, spin-polarised): from 28 s (96 k-points) to 72 s (392 k-points, light settings) on 4 vCPUs (Intel Xeon), summing to 3.9 min.", "r²SCAN relaxation, 2 runs (spin-polarised, 5 steps): 9 s (8 atoms, 392 k-points) and 65 s (16 atoms, 432 k-points) on 16 vCPUs.", "r²SCAN single point, 11 runs: from 11 s (8 atoms, 400 k-points, light settings) to 69 s (16 atoms, 196 k-points, spin-polarised, light settings) on 4 vCPUs (Intel Xeon), summing to 7.6 min.", "r²SCAN single point, 7 runs (spin-polarised): from 16 s (16 atoms, 200 k-points, light settings) to 45 s (16 atoms, 432 k-points) on 16 vCPUs, summing to 3.5 min.", "r²SCAN single point with band energies (16 atoms, 432 k-points, bands at 205 k-points, spin-polarised): 2.0 min on 16 vCPUs (AMD EPYC).", "Together these used 2.6 vCPU-hours."]}}